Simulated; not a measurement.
{"formula": "Mg4NiCu", "space_group": "P4/mcc", "property": "relaxed structure and formation energy", "method": {"name": "r²SCAN", "program": "dft", "known_error": "On alloys and other crystals with few anions or none in our tests, it missed measured formation enthalpies by 0.05 eV per atom and volumes by 1.5% on average. Its competing phases and elements may have used any of our builds. Put on one zero, their energies agreed within 0.13 meV per atom in nine of ten, but about one magnetic run in fifty ended in another state."}, "notes": ["A learned potential took the relaxation's first steps, and DFT finished it. No distortion of lower symmetry was looked for, except any that an order of spins or orbitals brings, so the crystal may be unstable against one.", "The hull is built from a list of measured and predicted phases of these elements, in the same method. Most of those were relaxed by a learned potential and then loosely by DFT, which in a few left the potential's cell as it was.", "In our tests the cohesive energies of 22 transition metals missed by 0.4 eV per atom on average, and a compound carries its elements' errors in proportion.", "The states at the Fermi level are averaged over about 0.1 eV.", "The formation energy is relative to hcp Mg, ferromagnetic fcc Ni and fcc Cu."], "values": {"formation_energy_eV_per_atom": -0.103, "energy_above_hull_meV_per_atom": 11, "cohesive_energy_eV_per_atom": 2.67, "band_gap_eV": 0.0, "states_at_fermi_level_per_eV_per_atom": 0.41, "unenhanced_sommerfeld_coefficient_mJ_per_K2_per_mol_of_atoms": 0.96, "density_g_per_cm3": 3.5, "volume_Å3_per_atom": 17.33, "magnetic_order": "none", "dimensions_of_bonding": 3, "is_polar": false, "nearest_neighbours_Å": {"Cu–Cu": 2.62, "Mg–Ni": 2.62, "Ni–Ni": 2.62}, "neighbours": {"Mg": "2 Ni at 2.62 Å, 2 Cu at 2.73 Å and 11 Mg at 2.97 to 3.46 Å", "Ni": "2 Ni at 2.62 Å and 8 Mg at 2.62 Å", "Cu": "2 Cu at 2.62 Å and 8 Mg at 2.73 Å"}, "lowest_mixture_of_other_formulas": [{"formula": "Mg2Cu", "space_group": "Fddd", "share_of_atoms": 0.5, "formation_energy_eV_per_atom": -0.095, "structure_is_from": "the Materials Project"}, {"formula": "Mg2Ni", "space_group": "P6_222", "share_of_atoms": 0.5, "formation_energy_eV_per_atom": -0.123, "structure_is_from": "the Materials Project"}], "energy_above_that_mixture_meV_per_atom": 6}, "structure": {"cell": {"a": 6.299, "c": 5.241}, "sites": [["Mg", "8m", 0.1648, 0.321, 0], ["Ni", "2a", 0, 0, 0.25], ["Cu", "2c", 0.5, 0.5, 0.25]], "relaxed_in": "r²SCAN", "before_relaxation": {"source": "a calculated one from the Alexandria database", "space_group": "P4/mcc", "cell": {"a": 6.366, "c": 5.255}, "sites": [["Mg", "8m", 0.1646, 0.3222, 0], ["Ni", "2a", 0, 0, 0.25], ["Cu", "2c", 0.5, 0.5, 0.25]]}}, "notes_on_the_results": {"notes": ["The crystal lies 11 meV per atom above another structure of this formula, one from the Materials Project in space group P6_222. That structure has a formation energy of −0.113 eV per atom and 17.2 Å³ per atom, and is listed with 18 atoms in its primitive cell. On its own mesh of k-points, that structure's gap is zero in r²SCAN.", "No lower state came from starting with parallel or opposed spins."]}, "run_times": {"relaxation_and_ground_state": ["The learned potential PET-OMat, first guess at the structure, which DFT may not use (12 atoms): 7 s on 4 vCPUs (Intel Xeon).", "r²SCAN single point, 9 runs (12 atoms): from 9 s (200 k-points, light settings) to 32 s (432 k-points) on 4 vCPUs, summing to 2.8 min.", "r²SCAN single point, 4 runs (24 atoms, spin-polarised, light settings): from 11 s (80 k-points) to 20 s (100 k-points) on 16 vCPUs, summing to 58 s.", "r²SCAN relaxation, 2 runs (12 atoms): 12 s (180 k-points, 5 steps) and 24 s (432 k-points, 4 steps) on 16 vCPUs.", "r²SCAN single point with band energies (12 atoms, 250 k-points, bands at 126 k-points): 9 s on 16 vCPUs (AMD EPYC).", "Together these used 39 vCPU-minutes."]}}